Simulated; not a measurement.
{"what": "The passage of one Al atom through monolayer 1H-WS₂ with one S vacancy in the upper face.", "series": ["Metals through monolayer 1H-WS₂ with one S vacancy in the upper face (the metal changes)", "Al through openings in monolayer 1H-WS₂ (the opening changes)", "Al through sheets with one chalcogen vacancy in the upper face (the sheet changes)"], "method": "Plane-wave PAW DFT in our DFT code, with a smooth cutoff about 330 eV, Gaussian smearing of 0.01 eV, a dipole correction and a search for lower electronic states at each minimum and top. Structures, and every value that names no other method, are from r²SCAN+rVV10 on Γ alone, at its own lattice constant. The values of HSE06+rVV10, rev-vdW-DF2, RPBE are single points at those structures, and not their own minima or saddles. HSE06's rVV10 has our DFT code's own fitted damping. RPBE has no dispersion. Each value under energies includes the change that r²SCAN+rVV10 gave on a Γ-centred 3×3 k-mesh. The periodic cell is neutral, with one guest, and the sheet free-standing, with no substrate, metal film or field. Energies are static, with no zero-point or thermal terms, and with collinear spin and no spin–orbit coupling.", "search": "The learned potential PET-MAD-S 1.6 proposed the structures: it dropped the atom on up to ten spots of each face (or of one, where they're alike) and put it at 16 random places in the sheet, all within 2.4 Å of the defect's middle, and relaxed 14 ways through, of which 3 had their minima relaxed in DFT. The minima and tops given here were then relaxed in r²SCAN+rVV10, with every atom free and the cell fixed, the tops by a climbing elastic band. The atom was also dropped into the widest channel in r²SCAN+rVV10 itself. The path is the lowest over all those hops, which may be joined through copies by symmetry. Hops that looked far lower than the highest weren't climbed. No path was tried on which the atom stays behind in place of one of the sheet's, so a lower route may exist.", "lab_check": "The barriers are unchecked, as we found no measured one for a metal's passage through a known opening. Against related measurements, mostly on supported sheets or bulk crystals, r²SCAN+rVV10 missed two of our marks. Taking a top under the free atom's energy plus 0.3 eV as passable, it gave 4 of 5 reported outcomes (3 of them inferred with DFT's help), but not the only one that was blocked, Au at bilayer silica. For K on graphene it gave a binding 46% (0.46 eV) stronger, and a height just over 7% lower, than those on graphite, against marks of 25% and 7%. It met our marks on 6 bond lengths in graphene's holes (1.2% off on average; 4 are EXAFS fits of N-doped carbon powders) and on adatoms' sites and magnetism (5 of 6 right, but not Co's site).", "known_errors": "The search can miss a lower path or minimum. A second one, with other random starts and twice the effort, moved 5 of 58 random cases' barriers by over 0.1 eV: one down by 0.4 eV (53%), and four up by 8 to 14%. Another learned potential led DFT to a barrier over 0.1 eV lower in 2 of 27 (by 4 to 5%), and to such a deeper minimum in 1 of 28 (by 7% of its binding). Cells about twice as large moved 10 barriers by 0.05 eV on average (1.5% of their mean, but 45% of the smallest), and their binding energies by up to 7%, though the cases that depend most on the k-mesh weren't among them. In 4 cases VASP, on the same structures, differed by up to 0.02 eV in the barrier (at most 8%) and up to 0.13 eV in the binding energy (29% of that one).", "definitions": "A minimum counts if the guest has pulled none of the sheet's atoms from its place and lies within 3.2 Å of the defect's axis, or else only where no other was found. A landing is the lowest such one that an atom dropped from that side relaxed into, which can lie within the sheet, or at which the proposed paths stopped at over 2.1 Å from the middle on that side, if the way from there has the same top. A barrier is the path's top over that landing, so it leaves out the energy to get away again afterwards. The binding energy is the free atom's and the empty sheet's, less that of the deepest minimum that counts, which needn't lie on the path. A height is over the sheet's middle plane, as that lies about the atom. The solid metal is fcc Al.", "empty_sheet": {"cell": "W27S53", "unstrained_lattice_constant_A": 3.17, "faces_are_alike": false, "widest_straight_channel_radius_to_the_nuclei_A": 1.76, "cell_moment_muB": {"r²SCAN+rVV10": 0.0, "HSE06+rVV10": 0.0, "rev-vdW-DF2": 0.0, "RPBE": 0.0}, "highest_filled_and_lowest_empty_level_from_the_upper_vacuum_eV": {"r²SCAN+rVV10": [-5.93, -4.42], "HSE06+rVV10": [-6.2, -4.24]}, "about": "This is the lowest form that was found from starts near the plain cut. One whose atoms have hopped to other sites could be lower.", "largest_move_as_the_opening_relaxed_A": 0.14}, "free_atom_moment_muB": {"r²SCAN+rVV10": 1.0, "HSE06+rVV10": 1.0, "rev-vdW-DF2": 1.0, "RPBE": 1.0}, "outcome": "In r²SCAN+rVV10 the cell's moment is 3 μB at the upper landing and 1 at the top, so the barrier assumes that the spin changes freely on the way.", "energies": {"barrier_from_above_eV": {"r²SCAN+rVV10": 4.89, "HSE06+rVV10": 4.93, "rev-vdW-DF2": 4.88, "RPBE": 4.97}, "barrier_from_below_eV": {"r²SCAN+rVV10": 4.19, "HSE06+rVV10": 4.15, "rev-vdW-DF2": 4.49, "RPBE": 4.6}, "binding_energy_eV": {"r²SCAN+rVV10": 2.6, "HSE06+rVV10": 2.8, "rev-vdW-DF2": 2.21, "RPBE": 1.73}, "top_over_the_free_atom_eV": {"r²SCAN+rVV10": 2.29, "HSE06+rVV10": 2.12, "rev-vdW-DF2": 2.67, "RPBE": 3.25}, "deepest_minimum_over_the_solid_metal_eV": {"r²SCAN+rVV10": 1.13}, "top_over_the_solid_metal_eV": {"r²SCAN+rVV10": 6.02}, "deepest_minimum_over_an_adatom_on_the_perfect_sheet_eV": {"r²SCAN+rVV10": -1.52, "HSE06+rVV10": -1.64, "rev-vdW-DF2": -1.17, "RPBE": -1.22}, "top_over_an_adatom_on_the_perfect_sheet_eV": {"r²SCAN+rVV10": 3.37, "HSE06+rVV10": 3.28, "rev-vdW-DF2": 3.71, "RPBE": 3.75}}, "agreement": {"barrier_from_above": "The 4 functionals span 0.09 eV (2% of r²SCAN+rVV10's value), and agree on the sign.", "binding_energy": "The 4 functionals span 1.07 eV (41% of r²SCAN+rVV10's value), and agree on the sign.", "top_over_the_free_atom": "The 4 functionals span 1.13 eV (49% of r²SCAN+rVV10's value), and agree on the sign."}, "rates": {"about": "log₁₀ of the passages a second of an atom at the upper landing, by Arrhenius's law with an assumed, and not calculated, attempt frequency of 10¹³ per second. It leaves out getting away on the far side, and the atom's leaving by easier ways.", "at_100_C": {"r²SCAN+rVV10": -53.0, "HSE06+rVV10": -53.6, "rev-vdW-DF2": -52.9, "RPBE": -54.1, "spread_in_decades": 1.2}, "at_400_C": {"r²SCAN+rVV10": -23.6, "HSE06+rVV10": -23.9, "rev-vdW-DF2": -23.5, "RPBE": -24.2, "spread_in_decades": 0.7}}, "landing_from_above": {"height_A": 2.02, "nearest_neighbours_A": {"W": [2.73, 2.73, 2.73]}, "guest_hirshfeld_moment_muB": 0.91, "guest_bader_charge_e": 0.95, "largest_move_of_a_sheet_atom_A": 0.09, "cell_moment_muB": {"r²SCAN+rVV10": 3.0, "HSE06+rVV10": 3.0, "rev-vdW-DF2": 3.0, "RPBE": 3.0}, "highest_filled_and_lowest_empty_level_from_the_upper_vacuum_eV": {"r²SCAN+rVV10": [-5.55, -4.74], "HSE06+rVV10": [-5.84, -4.57]}}, "landing_from_below": {"height_A": -3.34, "nearest_neighbours_A": {"S": [2.55, 2.57, 2.6], "W": [3.32]}, "guest_hirshfeld_moment_muB": 0.0, "guest_bader_charge_e": 0.99, "largest_move_of_a_sheet_atom_A": 0.1, "cell_moment_muB": {"r²SCAN+rVV10": 1.0, "HSE06+rVV10": 1.0, "rev-vdW-DF2": 1.0, "RPBE": 1.0}, "highest_filled_and_lowest_empty_level_from_the_upper_vacuum_eV": {"r²SCAN+rVV10": [-4.89, -4.3], "HSE06+rVV10": [-5.17, -4.14]}}, "top_of_the_path": {"height_A": 0.24, "nearest_neighbours_A": {"S": [2.16, 2.27, 2.45], "W": [2.37, 2.53, 2.81, 2.91]}, "guest_hirshfeld_moment_muB": 0.02, "guest_bader_charge_e": 2.21, "sheet_bonds_opened": ["S–W from 2.40 to 4.10 Å", "S–W from 2.39 to 3.86 Å"], "sheet_bonds_made": ["S–W from 3.88 to 2.45 Å"], "largest_move_of_a_sheet_atom_A": 1.4, "cell_moment_muB": {"r²SCAN+rVV10": 1.0, "HSE06+rVV10": 1.0, "rev-vdW-DF2": 1.0, "RPBE": 1.0}, "highest_filled_and_lowest_empty_level_from_the_upper_vacuum_eV": {"r²SCAN+rVV10": [-5.39, -4.9], "HSE06+rVV10": [-5.63, -4.74]}, "energy_of_bending_the_sheet_alone_eV": 7.59}, "path": {"about": "From above to below, in r²SCAN+rVV10, without the finer mesh. Energies count from the landing from above, and the images' include the smearing's entropy.", "steps": [{"minimum_eV": 0.0, "height_A": 2.02, "nearest_neighbours_A": {"W": [2.73, 2.73, 2.73]}}, {"hop": "climbed", "top_eV": 4.85, "images_height_A": [2.02, 2.08, 1.67, 1.12, 0.58, 0.24, -0.19, -0.71, -0.84], "images_eV": [0.0, 0.91, 2.5, 3.92, 4.71, 4.85, 4.6, 3.85, 2.55], "images_cell_moment_muB": [3.0, 3.0, 1.0, 1.0, 1.0, 1.0, 1.0, 1.0, 1.0]}, {"minimum_eV": 2.55, "height_A": -0.84, "nearest_neighbours_A": {"S": [2.16, 2.18, 2.43], "W": [2.49, 2.76, 2.81]}}, {"hop": "not climbed, as it looked far lower than the highest"}, {"minimum_eV": 2.39, "height_A": -1.68, "nearest_neighbours_A": {"S": [2.14, 2.14, 2.34], "W": [2.42]}}, {"hop": "not climbed, as it looked far lower than the highest"}, {"minimum_eV": 0.71, "height_A": -3.34, "nearest_neighbours_A": {"S": [2.55, 2.57, 2.6], "W": [3.32]}}], "crosses_this_far_from_the_axis_A": 2.7, "higher_paths_tops_eV": [5.15]}, "structures": {"about": "Cartesian positions in Å, from r²SCAN+rVV10, of the guest and of 24 of the sheet's atoms about its way.", "cell": [[14.265, 8.236, 0.0], [-14.265, 8.236, 0.0], [0.0, 0.0, 17.0]], "empty": ["W 1.51 0.87 -0.09", "S 3.07 0.00 1.52", "S 3.16 0.02 -1.60", "S -4.74 2.74 1.58", "S -4.76 2.75 -1.55", "W -1.51 0.87 -0.09", "S 0.00 0.00 -1.70", "W -3.16 3.64 0.00", "S -1.54 2.66 1.52", "S -1.60 2.73 -1.60", "W 0.00 3.63 -0.03", "S 1.54 2.66 1.52", "S 1.60 2.73 -1.60", "S 0.00 5.45 1.56", "S 0.00 5.49 -1.56", "W -3.14 -1.81 -0.03", "S -1.54 -2.66 1.52", "S -1.56 -2.75 -1.60", "W 0.00 -1.75 -0.09", "S 1.54 -2.66 1.52", "S 1.56 -2.75 -1.60", "W -4.73 0.92 0.01", "S -3.07 0.00 1.52", "S -3.16 0.02 -1.60"], "landing_from_above": ["Al 0.00 0.00 1.97", "W 1.58 0.91 -0.07", "S 3.12 0.00 1.55", "S 3.19 0.00 -1.60", "S -4.75 2.74 1.57", "S -4.76 2.75 -1.55", "W -1.58 0.91 -0.07", "S 0.00 0.00 -1.61", "W -3.16 3.66 0.00", "S -1.56 2.71 1.55", "S -1.59 2.76 -1.60", "W 0.00 3.65 -0.02", "S 1.56 2.71 1.55", "S 1.59 2.76 -1.60", "S 0.00 5.47 1.56", "S 0.00 5.50 -1.56", "W -3.16 -1.82 -0.02", "S -1.56 -2.70 1.55", "S -1.60 -2.76 -1.60", "W 0.00 -1.83 -0.07", "S 1.56 -2.70 1.55", "S 1.60 -2.76 -1.60", "W -4.75 0.91 0.00", "S -3.12 0.00 1.55", "S -3.19 0.00 -1.60"], "landing_from_below": ["Al -1.58 0.94 -3.43", "W 1.57 0.94 -0.14", "S 3.07 0.03 1.51", "S 3.21 0.00 -1.62", "S -4.73 2.73 1.58", "S -4.77 2.76 -1.55", "W -1.53 0.81 -0.11", "S 0.05 -0.01 -1.72", "W -3.17 3.63 0.00", "S -1.52 2.62 1.49", "S -1.58 2.75 -1.61", "W 0.03 3.63 -0.04", "S 1.56 2.67 1.51", "S 1.62 2.79 -1.64", "S 0.01 5.44 1.56", "S 0.01 5.51 -1.56", "W -3.16 -1.84 -0.05", "S -1.57 -2.67 1.53", "S -1.58 -2.78 -1.62", "W -0.07 -1.76 -0.09", "S 1.50 -2.64 1.52", "S 1.56 -2.75 -1.59", "W -4.74 0.92 0.00", "S -3.07 -0.03 1.51", "S -3.20 -0.01 -1.62"], "top_of_the_path": ["Al -2.06 1.71 0.34", "W 1.49 0.77 -0.13", "S 3.04 -0.10 1.45", "S 3.19 0.01 -1.65", "S -4.83 2.84 1.68", "S -4.76 2.82 -1.47", "W -1.19 -0.48 0.08", "S 0.16 -0.24 -1.82", "W -3.30 3.91 0.13", "S -1.65 3.19 1.85", "S -1.69 3.02 -1.48", "W -0.04 3.80 0.08", "S 1.45 2.60 1.52", "S 1.45 2.74 -1.53", "S 0.00 5.62 1.62", "S -0.04 5.57 -1.52", "W -3.38 -1.89 0.01", "S -1.42 -2.52 1.40", "S -1.65 -2.76 -1.66", "W 0.40 -2.18 -0.39", "S 1.72 -2.85 1.40", "S 1.93 -3.00 -1.92", "W -4.76 1.00 0.12", "S -3.14 -0.04 1.66", "S -3.08 0.05 -1.41"]}, "run_times": ["relaxation with r²SCAN+rVV10 in our DFT code (3 atoms): 5 s on 8 vCPUs (AMD EPYC).", "starting structures, relaxed by the learned potential PET-MAD-S 1.6 (80 atoms): 53 s on 4 vCPUs (AMD EPYC).", "r²SCAN+rVV10 relaxations in our DFT code, with searches for lower electronic states, 25 runs (80 to 81 atoms): 63 to 473 s each on 16 vCPUs (AMD EPYC, Intel Xeon).", "a search for resting places and paths, by the learned potential PET-MAD-S 1.6 (81 atoms): 1,237 s on 8 vCPUs (Intel Xeon).", "r²SCAN+rVV10 climbing elastic band in our DFT code, with a search for lower electronic states at its top, 3 runs (81 atoms): 1,023 to 1,263 s each on 16 vCPUs (AMD EPYC, Intel Xeon).", "single points in our DFT code, with searches for lower electronic states, by r²SCAN+rVV10, rev-vdW-DF2, RPBE, 5 runs (1 to 81 atoms): 78 to 653 s each on 16 vCPUs (AMD EPYC, Intel Xeon).", "HSE06+rVV10 single point in our DFT code, started from r²SCAN+rVV10's, with searches for lower electronic states, 5 runs (1 to 81 atoms): 27 to 37 s each on one H200.", "single points in our DFT code, with searches for lower electronic states, by r²SCAN+rVV10 (80 atoms): 216 s on 16 vCPUs (AMD EPYC).", "r²SCAN+rVV10 relaxation of the solid metal in our DFT code (1 atoms): 9 s on 8 vCPUs (AMD EPYC)."]}